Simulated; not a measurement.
{"formula": "ZnAlSbTe", "space_group": "R3m", "property": "point defect", "of": {"defect": "F on Te's site"}, "method": {"name": "HSE06 supercell at one k-point, with the atoms held where r²SCAN+rVV10 left them after a search in PBEsol, and corrected for its size", "program": "VASP 6.6.1, with our DFT code for the band gap and the permittivities, and pydefect 0.10.1 for the correction", "known_error": "Twenty donors' levels were 0.13 eV from measured ones on average, but the eight deeper than 0.1 eV were 0.3 off and the worst 1.2."}, "notes": ["Charges from +1 to −3 were calculated, in a supercell of 48 atoms whose images lie 11.5 Å apart. There, at one mean-value k-point, away from Γ, VASP relaxed 20 defect structures with PBEsol, and then, with r²SCAN+rVV10, the best at each charge that the defect held. A relaxation stops, often at its first step in the second functional, once it is predicted to gain under 4 meV more in the first or 8 meV in the second, and that gain is counted. One that runs out of steps may have up to 50 meV left. The size correction (after Kumagai and Oba) uses a static permittivity of 11.0 to 11.2 by axis.", "Only the nearest neighbours are listed, so longer bonds may be left out.", "The remaining notes are on the crystal's structure and ground state.", "The gap in r²SCAN+rVV10 is typically 20 to 30% too narrow, by our tests.", "With spin–orbit coupling a gap in r²SCAN+rVV10 is usually too narrow, so it needn't be nearer the real one than the gap without."], "caution": "Some of these results are doubtful; see the notes after them.", "values": {"host_band_gap_eV": 2.05, "stable_charges": [1, -1, -3], "transition_levels": [{"charges": "+1/-1", "above_valence_band_eV": 1.26, "below_conduction_band_eV": 0.79}, {"charges": "-1/-3", "above_valence_band_eV": 2.03, "below_conduction_band_eV": 0.02}]}, "structure": {"cell": {"a": 4.33, "c": 21.197}, "sites": [["Zn", "3a", 0, 0, 0], ["Al", "3a", 0, 0, 0.4969], ["Sb", "3a", 0, 0, 0.1229], ["Te", "3a", 0, 0, 0.6225]], "relaxed_in": "r²SCAN+rVV10", "starting_structure": "a calculated one from the Alexandria database"}, "ground_state": {"method": "r²SCAN+rVV10", "program": "our DFT code", "energy_above_hull_meV_per_atom": 9, "magnetic_order": "none"}, "notes_on_the_results": {"notes": ["VASP then ran HSE06 on five of the defect's structures and on the perfect cell, with the atoms held. Those are the states that were stable in r²SCAN or might become so, and the hybrid hasn't tested any other charge. The valence-band top is the perfect cell's highest level, moved by r²SCAN's step from its k-point to the true top, and the gap of 2.1 eV is HSE06's by our DFT code. These values leave out spin–orbit coupling, which narrows the ground state's gap by 0.22 eV.", "As the Fermi level rises through the gap, the defect's charge goes from +1 to −1, then −3. (+1/−1) lies 1.26 eV above the valence-band top and 0.79 eV below the conduction-band bottom. It takes more than one electron at once (negative U), and there the charge 0 lies 0.69 eV higher. (−1/−3) lies 2.03 eV above the valence-band top and 0.02 eV below the conduction-band bottom. It takes more than one electron at once (negative U), and there the charge −2 lies 0.16 eV higher.", "Counting from the valence-band top, the study from r²SCAN+rVV10's energies, in the same gap, has (+1/−1) at 1.05 eV; (−1/−3) at 1.84 eV.", "At a charge of +1, it has 1 Al at 1.71 Å, where Te had 1 Al at 2.66 Å and 3 Zn at 2.67 Å (of which 3 Zn are now 3.21 to 3.64 Å away), and lies 0.8 Å off the site. At a charge of −1, it has 1 Al at 1.76 Å and 1 Zn at 2.26 Å, where Te had 1 Al at 2.66 Å and 3 Zn at 2.67 Å (of which 2 Zn are now 3.19 to 3.23 Å away), and lies 1.3 Å off the site, and 2 Zn atoms have moved 0.9 to 1.0 Å off their sites. At a charge of −3, it has 1 Al at 1.79 Å and 1 Zn at 2.02 Å, where Te had 1 Al at 2.66 Å and 3 Zn at 2.67 Å (of which 2 Zn are now 3.25 Å away), and lies 1.6 Å off the site, and one Al atom has moved 1.5 Å towards the defect's site.", "That near the conduction-band bottom, and at so high a charge, (−1/−3) may not lie in the gap at all, given the error of the correction for the cell's size."]}, "run_times": {"this_property": ["Our DFT code, r²SCAN single point, 2 runs (4 atoms): 4 s (108 k-points) and 7 s (392 k-points) on 4 vCPUs (Intel Xeon 6975P-C).", "Our DFT code, r²SCAN single point with band energies, 3 runs (4 atoms): from 6 s (196 k-points, bands at 4 k-points) to 7 s (108 k-points, bands at 9 k-points) on 4 vCPUs, summing to 20 s.", "Our DFT code, HSE06 single point (4 atoms, 108 k-points): 27 s on 16 vCPUs (AMD EPYC).", "Our DFT code, r²SCAN DFPT Γ-point phonons, permittivity and Born charges with their ground state (4 atoms, 196 k-points, further k-points of its own for the field's response): 30 s on 16 vCPUs (AMD EPYC).", "pydefect, finite-size charge corrections, 25 runs: 2 to 3 s each on 4 vCPUs (AMD EPYC), summing to 54 s.", "Its runs, timed or not, include those on the perfect crystal, and the semilocal search for the defect's structures."]}}